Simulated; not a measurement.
{"formula": "Fe3NiP2", "space_group": "Pmc2_1", "property": "relaxed structure and formation energy", "method": {"name": "r²SCAN", "program": "dft", "known_error": "On magnetic metals in our tests, it missed measured formation enthalpies by 0.08 eV per atom and volumes by 2% on average. Its competing phases and elements may have used any of our builds. Put on one zero, their energies agreed within 0.13 meV per atom in nine of ten, but about one magnetic run in fifty ended in another state."}, "notes": ["A learned potential took the relaxation's first steps, and DFT finished it. No distortion of lower symmetry was looked for, except any that an order of spins or orbitals brings, so the crystal may be unstable against one.", "The hull is built from a list of measured and predicted phases of these elements, in the same method. Most of those were relaxed by a learned potential and then loosely by DFT, which in a few left the potential's cell as it was.", "In our tests the cohesive energies of 22 transition metals missed by 0.4 eV per atom on average, and a compound carries its elements' errors in proportion.", "The states at the Fermi level are averaged over about 0.1 eV.", "A label such as Fe1 counts that element's sites, in the structure's order.", "The formation energy is relative to ferromagnetic bcc Fe, ferromagnetic fcc Ni and black P (measured enthalpies usually start from red P or else from white P, which lies higher).", "Our list of phases has no other structure of this formula, so none was compared.", "The relaxed crystal is itself among the listed phases, one from the Materials Project.", "r²SCAN puts the magnetic metals Cr, Fe and Co too low in energy beside many of their compounds, so one that has been made can seem unstable, most of all where that element is among its competing phases. In our tests, the formation energies of CoSb, Co₂P, Zr₂Co, HfCo₂, FeGe, FeSi and Cr₃Si lay about 0.1 to 0.2 eV per atom above measured ones, but those of Pt's alloys with Cr or Fe (CrPt₃, FePt, FePt₃ and Fe₃Pt) lay about as far below.", "r²SCAN can give a metal moments that are too large, or that the real one lacks, and can choose the wrong order."], "caution": "Some of these results are doubtful; see the notes after them.", "structure": {"cell": {"a": 3.522, "b": 6.442, "c": 5.785}, "sites": [["Fe", "2a", 0, 0.0872, 0], ["Fe", "2a", 0, 0.3168, 0.3803], ["Fe", "2b", 0.5, 0.1831, 0.6733], ["Ni", "2b", 0.5, 0.4162, 0.0552], ["P", "2a", 0, 0.3698, 0.7583], ["P", "2b", 0.5, 0.1309, 0.2954]], "relaxed_in": "r²SCAN", "before_relaxation": {"source": "a calculated one from the Materials Project", "space_group": "Pmc2_1", "cell": {"a": 3.524, "b": 6.434, "c": 5.777}, "sites": [["Fe", "2a", 0, 0.0865, 0], ["Fe", "2a", 0, 0.3168, 0.3798], ["Fe", "2b", 0.5, 0.1831, 0.6733], ["Ni", "2b", 0.5, 0.4166, 0.0543], ["P", "2a", 0, 0.369, 0.7583], ["P", "2b", 0.5, 0.1312, 0.2952]]}}, "values": {"formation_energy_eV_per_atom": -0.324, "energy_above_hull_meV_per_atom": 57, "cohesive_energy_eV_per_atom": 4.56, "band_gap_eV": 0.0, "states_at_fermi_level_per_eV_per_atom": 0.39, "unenhanced_sommerfeld_coefficient_mJ_per_K2_per_mol_of_atoms": 0.91, "density_g_per_cm3": 7.29, "volume_Å3_per_atom": 10.94, "magnetic_order": "ferromagnetic", "kind_of_order_is_decided_in_this_method": false, "net_moment_μB_per_formula_unit": 4.09, "dimensions_of_bonding": 3, "is_polar": true, "nearest_neighbours_Å": {"Fe–P": 2.14, "Ni–P": 2.3}, "neighbours": {"Fe1": "5 P (1 at 2.30, 2 at 2.47 and 2 at 2.54 Å), 6 Fe at 2.65 to 2.69 Å and 2 Ni at 2.77 Å", "Fe2": "4 P (1 at 2.14, 2 at 2.19 and 1 at 2.21 Å), 4 Fe (2 at 2.59, 1 at 2.65 and 1 at 2.69 Å) and 4 Ni at 2.66 Å [FeP₄ tetrahedron, angles 100 to 116°]", "Fe3": "4 P (1 at 2.14, 2 at 2.19 and 1 at 2.21 Å), 6 Fe (2 at 2.59, 2 at 2.66 and 2 at 2.67 Å) and 2 Ni at 2.67 Å [FeP₄ tetrahedron, angles 100 to 116°]", "Ni": "5 P (1 at 2.30, 2 at 2.48 and 2 at 2.53 Å) and 8 Fe (4 at 2.66, 2 at 2.67 and 2 at 2.77 Å)", "P1": "5 Fe at 2.14 to 2.30 Å and 4 Ni (2 at 2.48 and 2 at 2.53 Å)", "P2": "8 Fe at 2.14 to 2.54 Å and 1 Ni at 2.30 Å"}, "shortest_distances_of_other_pairs_Å": {"Ni–Ni": 3.09}, "lowest_mixture_of_other_formulas": [{"formula": "FeNiP", "space_group": "Pnma", "share_of_atoms": 0.5, "formation_energy_eV_per_atom": -0.436, "structure_is_by_analogy": true}, {"formula": "Fe3P", "space_group": "I-4", "share_of_atoms": 0.333, "formation_energy_eV_per_atom": -0.264, "structure_is_from": "the Materials Project"}, {"formula": "FeP", "space_group": "Pnma", "share_of_atoms": 0.167, "formation_energy_eV_per_atom": -0.45, "structure_is_from": "the Materials Project"}], "energy_above_that_mixture_meV_per_atom": 57}, "notes_on_the_results": {"notes": ["Through its 5 P, Fe1 shares edges with 10 Fe and 2 Ni, and corners with 12 Fe (Fe–P–Fe 119 to 142°) and 4 Ni. Through its 4 P, Fe2 shares edges with 4 Fe and 4 Ni, and corners with 14 Fe (Fe–P–Fe 107 to 142°) and 2 Ni. Through its 4 P, Fe3 shares edges with 6 Fe and 2 Ni, and corners with 10 Fe (Fe–P–Fe 107 to 135°) and 6 Ni. Through its 5 P, Ni shares edges with 8 Fe and 4 Ni, and corners with 12 Fe and 4 Ni (Ni–P–Ni 139°).", "The magnetic order is undecided, since the lowest states are too close to rank with confidence."]}, "run_times": {"relaxation_and_ground_state": ["The learned potential PET-OMat, first guess at the structure, which DFT may not use (12 atoms): 8 s on 4 vCPUs (AMD EPYC).", "r²SCAN single point, 6 runs (12 atoms): from 13 s (320 k-points, light settings) to 45 s (320 k-points, spin-polarised, light settings) on 4 vCPUs (AMD EPYC), summing to 3.4 min.", "r²SCAN single point, 35 runs (spin-polarised): from 15 s (12 atoms, 320 k-points, light settings) to 70 s (24 atoms, 336 k-points) on 16 vCPUs (AMD EPYC), summing to 18 min.", "r²SCAN relaxation, 7 runs (spin-polarised): from 21 s (12 atoms, 320 k-points, 4 steps) to 95 s (24 atoms, 160 k-points, 6 steps) on 16 vCPUs (AMD EPYC), summing to 6.3 min.", "r²SCAN single point, 3 runs (spin-polarised, light settings): from 3.6 min (12 atoms, 320 k-points) to 4.0 min (24 atoms, 160 k-points) on 16 vCPUs (AMD EPYC), summing to 11 min.", "r²SCAN single point with band energies (12 atoms, 672 k-points, bands at 282 k-points, spin-polarised): 48 s on 16 vCPUs (AMD EPYC).", "Together these used 9.9 vCPU-hours."]}}